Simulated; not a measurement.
{"material": "amorphous Hf₆₂Sc₃₈ oxide", "nominal_atomic_percent": {"Hf": 22.06, "O": 64.41, "Sc": 13.52}, "how_its_cells_were_made": "The learned potential PET-MAD-S 1.6 cooled 6 melts of about 103 atoms (starting temperature 4300 to 4500 K) at 96 to 290 K/ps, with its pressure corrected to DFT's, to 45% of their starting temperature, and then to 300 K in a few ps. VASP, in r²SCAN+rVV10 without spin, then relaxed each glass's atoms and volume at 0 K. Springs kept the hot anions from pairing. So fast a quench leaves more disorder than a real glass has, and the composition may really crystallise or unmix.", "cell": "Number 3 of 6. One cell's values scatter about the glass's.", "atoms_in_the_cell": {"Hf": 23, "O": 67, "Sc": 14}, "structure": {"method": "A learned potential's quench, last relaxed in r²SCAN+rVV10 by our DFT code.", "cubic_cell_side_angstrom": 10.743, "positions_angstrom": {"Hf": [[9.37, 4.93, 1.14], [7.22, 4.99, 9.53], [4.0, 9.16, 7.17], [10.04, 10.06, 10.43], [9.51, 10.69, 2.73], [5.42, 4.47, 1.32], [1.26, 0.07, 4.86], [4.26, 10.61, 10.09], [2.94, 7.71, 4.51], [9.09, 8.52, 5.64], [1.21, 4.18, 10.16], [8.74, 0.84, 5.92], [4.74, 4.59, 4.72], [9.86, 6.66, 8.36], [7.94, 3.83, 6.47], [6.46, 6.95, 6.92], [0.17, 5.66, 5.04], [2.12, 1.37, 8.32], [7.07, 9.96, 8.46], [2.19, 5.29, 2.36], [4.23, 1.74, 2.89], [4.63, 3.8, 8.2], [2.18, 5.77, 7.54]], "O": [[6.15, 3.03, 7.03], [10.34, 1.24, 4.18], [0.86, 2.81, 8.81], [10.72, 8.39, 9.2], [3.15, 1.47, 10.06], [3.85, 6.05, 3.58], [8.57, 6.43, 10.15], [5.47, 3.79, 10.11], [0.4, 5.94, 1.25], [8.23, 9.24, 9.96], [0.21, 5.18, 7.05], [1.52, 3.56, 1.29], [2.9, 4.5, 9.01], [3.85, 4.82, 6.55], [4.16, 0.26, 1.45], [10.29, 10.14, 6.13], [7.5, 4.14, 0.74], [4.58, 2.61, 4.72], [7.87, 3.21, 8.94], [6.92, 10.54, 6.25], [2.11, 9.12, 5.81], [4.65, 7.7, 5.74], [7.6, 2.3, 4.97], [5.65, 8.36, 8.07], [6.26, 0.57, 10.28], [3.78, 2.15, 7.46], [8.55, 6.54, 2.09], [8.42, 10.02, 4.34], [3.17, 9.03, 0.14], [6.2, 8.69, 2.6], [1.32, 6.85, 3.41], [2.02, 6.3, 5.64], [6.41, 4.6, 3.18], [4.39, 10.33, 5.57], [0.32, 0.23, 8.9], [0.45, 9.48, 3.39], [3.82, 3.82, 2.49], [0.88, 6.02, 9.3], [5.12, 10.73, 8.14], [9.45, 3.41, 2.44], [9.95, 4.06, 10.19], [10.58, 7.61, 6.71], [8.15, 8.18, 7.48], [1.05, 4.23, 3.86], [9.06, 1.14, 10.42], [1.57, 1.08, 6.43], [2.26, 1.07, 3.3], [9.05, 9.12, 1.57], [6.42, 5.3, 5.58], [2.63, 7.62, 8.14], [0.25, 0.57, 1.43], [5.73, 5.63, 8.33], [8.96, 4.83, 4.96], [7.23, 7.73, 5.11], [8.18, 5.58, 7.65], [3.26, 8.78, 2.86], [5.95, 6.35, 0.76], [5.75, 9.0, 0.18], [5.86, 2.43, 1.73], [9.67, 7.17, 4.28], [8.51, 0.51, 7.93], [9.45, 2.57, 6.77], [5.73, 0.5, 3.53], [7.95, 1.02, 2.02], [2.7, 10.11, 8.43], [0.75, 8.77, 0.83], [3.05, 6.32, 0.81]], "Sc": [[0.55, 2.54, 2.78], [0.86, 9.32, 7.61], [5.25, 1.31, 6.28], [1.82, 7.61, 10.3], [10.5, 7.7, 2.34], [7.74, 6.11, 3.96], [2.08, 10.07, 1.78], [7.51, 7.88, 0.68], [7.54, 2.75, 3.05], [9.68, 2.1, 8.79], [6.22, 10.53, 1.65], [7.35, 2.11, 10.73], [4.53, 7.88, 1.35], [6.07, 9.52, 4.54]]}}, "density": {"method": "The volume that VASP's r²SCAN+rVV10 gave after the learned potential's quench.", "known_error": "It was 4% from the measured density (root mean square) in 45 oxide glasses and dense films.", "g_per_cm3": 7.78}, "thermal_conductivity": {"method": "Calculated by the harmonic theory of Allen and Feldman, in r²SCAN+rVV10 without spin, by our plane-wave PAW DFT code. That relaxed the cell's atoms again at its volume, to 0.003 eV/Å, and found its force constants by perturbation theory, at 500 eV and Γ. They were interpolated to 4×4×4 wavevectors, with the long-ranged forces of the Born charges. A mode's diffusivity sums its couplings to the others by the heat flux, and we gave that sum's delta function a Gaussian's standard deviation of 1.1 meV, which is four spacings of the lower half of the modes. The modes have Bose–Einstein statistics, and the structure is frozen at every temperature. Anharmonicity, the long free paths of sound waves, any electrons' heat and a film's interfaces are left out.", "known_error": "It usually reads low, and it failed its check on films. For about 55 bulk oxide glasses at room temperature, it gave a median 0.8 of the measured value, and 0.65 to 1.1 for eight in ten. About a quarter of those were measured as diffusivities, which we multiplied by our own heat capacities. For 19 oxide and nitride films the median was 0.8 too, but that range was 0.5 to 1.6, and it predicted the changes between one laboratory's films no better than assuming none. In–Zn and In–Ga–Zn oxides read 0.45 to 0.75, and no oxide of Hf or Zr could be checked. Other temperatures are nearly unchecked, and the cold values can be much lower still, as Si₃N₄'s was at 100 K.", "at_300_k_w_per_m_k": 0.92, "along_x_y_and_z_at_300_k_w_per_m_k": [0.909, 0.928, 0.923], "by_temperature_w_per_m_k": {"100 K": 0.427, "150 K": 0.613, "200 K": 0.752, "250 K": 0.851, "300 K": 0.92, "400 K": 1.01, "500 K": 1.05, "600 K": 1.08}}, "dielectric_response": {"method": "Perturbation theory in r²SCAN+rVV10 by our DFT code, on a shifted 2×2×2 mesh, with the ions' part from the harmonic modes at Γ. One soft mode can dominate that part in a cell.", "known_error": "These weren't themselves checked against measurements. In 356 oxide cells both constants were a median 2% above those of a method in VASP, whose static constant erred by about 25% against measured oxides. That one was 1.6 to 1.8 times too high for five of nine films with much La or Zr, and only 0.4 to 0.6 of the four highest measured constants, those of Nb₂O₅, SrTa₂O₆, LaLuO₃ and a bismuth borate.", "electronic_dielectric_constant": 4.44, "static_dielectric_constant": 22.6, "mean_born_charges_e": {"Hf": 4.94, "O": -2.49, "Sc": 3.81}}, "notes_on_the_results": {"remarks": ["1 of the 6 melts showed Bragg peaks at first, and ended amorphous only when cooled again, faster."]}, "run_times": ["r²SCAN+rVV10 relaxation, perturbation theory with a field and Allen–Feldman sums in our DFT code (104 atoms): 751 s on 16 vCPUs (AMD EPYC)."]}